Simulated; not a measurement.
{"property": "XPS core-level shifts at a defect", "host": "wurtzite BeO", "formula": "BeO", "space_group": "P6_3mc", "defect": "F on a site of O next to a vacancy of O", "symbol": "F_O–v_O(-1)", "charge": -1, "series": ["Core-level shifts of F in wurtzite BeO", "Core-level shifts of the host's atoms around a guest on a site of O next to a vacancy of O in wurtzite BeO"], "method": "Every value is calculated by DFT, and not measured, in the plane-wave PAW program VASP 6.6.1. The cell has 224 sites, on a lattice from r²SCAN in our DFT code, with one mean-value k-point, a cutoff of 410 eV and the PAW files Be_GW, F and O. The start is the lowest state of this charge in an earlier search of many sites, shapes and spins, in r²SCAN and HSE06. Its relaxation is in the meta-GGA r²SCAN, as a closed shell. That state's bonds, charges and core levels are used to choose at most three atoms, within 5.5 Å of the defect. On that structure, r²SCAN, the screened hybrid HSE06 and the GGA PBEsol give each one's binding energy as the difference of two total energies (ΔSCF), without and with a whole core hole. Its electron leaves the cell, the valence electrons relax, and the atoms and the other core electrons are held. The hole has no spin, and there is no spin–orbit coupling. Such an energy holds a constant of the PAW file, so only its shift is given, from a reference in the same supercell. Our own code aligns each cell with the perfect one by its far atoms' core levels, and takes out the potential of a charged defect's images, as Kumagai and Oba's point charges (Phys. Rev. B 89, 195205) in the crystal's calculated static permittivity. Bader charges are from critic2, with the smooth valence density summed in the whole density's basins, so they can differ from all-electron ones. The warm-ups start from neutral atoms' density, which in a charged cell draws a harmless warning from VASP's mixer (BRMIX).", "definitions": "A positive shift is to a higher binding energy. It's that between two peaks of one sample, with one Fermi level, in the limit of few defects. A defect that moves the Fermi level also moves all the peaks together, which isn't counted. A charged defect's own potential is counted, with no screening by free carriers or by a nearby defect of the other sign. The initial-state part is from the Kohn–Sham core level in the ground state, and the screening part is the rest, which is negative where the electrons screen the hole better than at the reference. The final state is the one that an SCF with a closed shell reached, and there are no satellites, widths or intensities. Few atoms lie beside a dilute defect, so a shift doesn't show that its peak could be seen. A small v is a vacancy.", "lab_check": "This method missed its lab check, whose mark was a mean miss of 25%. On 36 shifts of a host's atom with one or two known bonds changed, r²SCAN's mean miss was 0.63 eV, or 56% of the measured shifts' mean size (59% in HSE06 and 52% in PBEsol). Of the 34 that were measured at 0.3 eV or more, it gave 33 the right sign and 1 almost no shift, but it gave the smaller shift of Si–H in silicon the wrong sign. All are lines of O, C, Si, Ge or As, so no metal's line was checked, and none was measured at a lone defect in a bulk crystal. They are of the same bond at a surface, at an interface or in a film, where its strain, screening and charge differ. Our shift was too large in 13 of the 14 where our defect was charged (mostly O–H), and too small in 15 of the 22 where it was neutral. On 6 shifts between two forms of a guest, mostly in heavily doped or implanted samples, r²SCAN's mean miss was 2.55 eV (89%), with every sign right. Most of that miss is from two shifts in SiO₂ between forms of opposite charge, which it made about 2.5 times too large.", "known_error": "In our tests in r²SCAN, a cell about twice as large moved 35 shifts at 16 charged defects by a mean 0.02 eV (1.5% of their mean size) and at most 0.08, and 12 shifts at 6 neutral ones by a mean 0.04 eV (6%) and at most 0.15, at a deep defect in silicon. A cutoff of 600 eV with harder PAW files for the light elements moved 20 shifts by a mean 0.01 eV (0.7%). Like atoms' core levels in the perfect cells differ by up to 0.04 eV, and mostly by under 0.01, so a shift of under 0.1 eV means little. Searching 61 defects again, with three times the random moves, found a lower state at 7 of their 183 stable charges (4%).", "notes": ["In r²SCAN 2.11 electrons lie in Bader basins with no nucleus, in the vacancy or in bonds, and no atom's charge counts them.", "For Be 1s, r²SCAN's initial-state shifts are rough, and so are its screening parts. The whole shifts aren't affected."], "lines": [{"line": "F 1s", "atom": "F1", "which": "the defect's own F", "neighbours_in_r²SCAN": "3 Be at 1.62 to 1.75 Å", "Bader_charge_in_r²SCAN_e": -0.97, "against": "the line of F_O(+1) in the same crystal", "shift_eV": {"r²SCAN": -2.08, "HSE06": -2.05, "PBEsol": -2.02}, "agreement_between_methods": "The three methods agree on the sign. They span 0.06 eV, or 3% of their mean size.", "parts_in_r²SCAN_eV": {"initial_state": -2.0, "screening": -0.08}, "alignment_and_images_included_in_r²SCAN_eV": -1.02, "reference_sites_in_r²SCAN": [{"neighbours": "4 Be at 1.80 to 1.89 Å", "Bader_charge_e": -0.95}]}, {"line": "Be 1s", "atom": "Be2", "which": "the Be whose bonds the defect changes most, or one of several such, which is on or near a site of its own, 1.1 Å from the nearest part of the defect", "neighbours_in_r²SCAN": "2 O at 1.80 Å and 4 Be at 2.11 to 2.21 Å", "Bader_charge_in_r²SCAN_e": 1.45, "against": "the line of Be in the perfect crystal", "shift_eV": {"r²SCAN": -3.27, "HSE06": -3.15, "PBEsol": -2.93}, "agreement_between_methods": "The three methods agree on the sign. They span 0.34 eV, or 11% of their mean size.", "alignment_and_images_included_in_r²SCAN_eV": -0.52, "reference_sites_in_r²SCAN": [{"neighbours": "4 O at 1.64 to 1.65 Å", "Bader_charge_e": 1.72}]}, {"line": "O 1s", "atom": "O12", "which": "the O whose bonds the defect changes most, or one of several such, which is on or near a site of its own, 2.6 Å from the nearest part of the defect", "neighbours_in_r²SCAN": "3 Be at 1.57 to 1.58 Å", "Bader_charge_in_r²SCAN_e": -1.69, "against": "the line of O in the perfect crystal", "shift_eV": {"r²SCAN": -1.7, "HSE06": -1.73, "PBEsol": -1.67}, "agreement_between_methods": "The three methods agree on the sign. They span 0.06 eV, or 4% of their mean size.", "parts_in_r²SCAN_eV": {"initial_state": -1.68, "screening": -0.02}, "alignment_and_images_included_in_r²SCAN_eV": -0.49, "reference_sites_in_r²SCAN": [{"neighbours": "4 Be at 1.64 to 1.65 Å", "Bader_charge_e": -1.72}]}], "structure_in_r²SCAN": {"shape": "One F lies 0.38 Å from a 4-fold site of O, with 3 Be at 1.62 to 1.75 Å. A 4-fold site of O is empty, 3.05 Å from the F. Of the host's other atoms, these have drawn together: Be–Be from 2.68 to 2.11 Å, Be–Be from 2.69 to 2.19 Å, Be–Be from 2.68 to 2.21 Å, Be–Be from 2.69 to 2.18 Å and Be–Be from 2.68 to 2.14 Å, and 1 more pairs. Of the host's other atoms, these have drawn apart: Be–O from 1.65 to 2.42 Å.", "largest_force_eV_per_Å": 0.02, "triplet_above_the_closed_shell_at_this_structure_and_k_point_eV": 1.21, "nearest_and_most_shifted_atoms": {"columns": "atom, x, y and z (Å from the defect's middle), Bader charge (e), and initial-state shift (eV; Be 1s, F 1s and O 1s) from its own site in the perfect crystal, or for one of the defect's own atoms from its reference", "rows": ["F1 -0.733 -0.424 1.267 -0.97 -2.00", "Be3 0.718 1.841 -0.799 +1.67 -0.30", "Be4 1.959 -0.302 -0.782 +1.67 -0.31", "Be5 -2.057 0.473 1.546 +1.72 -0.02", "Be6 -0.619 -2.018 1.549 +1.72 -0.02", "Be7 0.699 0.411 -2.975 +1.22 -1.74", "Be8 0.730 0.420 0.814 +1.62 -1.04", "Be9 -0.590 -0.341 3.665 +1.72 -0.62", "O10 -1.995 0.438 3.158 -1.72 -0.44", "O11 -0.618 -1.949 3.162 -1.72 -0.43", "O12 0.721 0.413 3.232 -1.69 -1.68", "O13 -3.295 -0.347 0.927 -1.72 -0.25", "O14 -1.947 -2.682 0.929 -1.72 -0.25", "O15 -0.572 -1.859 -1.299 -1.73 -0.72", "O16 -1.898 0.435 -1.298 -1.73 -0.72", "O17 0.745 2.029 0.950 -1.76 -0.87", "O18 2.131 -0.370 0.956 -1.76 -0.86", "O19 -0.661 -0.379 -3.590 -1.75 -0.91", "Be20 0.734 1.937 3.628 +1.72 -0.81"]}, "references": {"F_O(+1)": "One F lies on a 4-fold site of O, with 4 Be at 1.80 to 1.89 Å."}, "primitive_cell_Å": ["2.6907 0.0000 0.0000", "-1.3454 2.3303 0.0000", "0.0000 0.0000 4.3706"], "supercell_matrix": [[-3, -5, 1], [-5, -3, -1], [4, 1, -2]], "nearest_image_Å": 12.5}, "run_times": ["r²SCAN relaxation in VASP, with core levels and a triplet's single point, 2 runs (223 to 224 atoms): 565 to 678 s each on 16 vCPUs (AMD EPYC).", "r²SCAN relaxation of the perfect cell in VASP, with core levels (224 atoms): 248 s on 16 vCPUs (AMD EPYC).", "r²SCAN single point in VASP, and its Bader charges in critic2, 3 runs (223 to 224 atoms): 207 to 473 s each on 16 vCPUs (AMD EPYC, Intel Xeon).", "r²SCAN single points without a core hole and with each, in VASP, from a semilocal warm-up, 4 runs (223 to 224 atoms): 400 to 1,000 s each on 16 vCPUs (AMD EPYC, Intel Xeon).", "HSE06 single point without a core hole, in VASP, from a semilocal warm-up, 3 runs (223 to 224 atoms): 876 to 974 s each on 16 vCPUs (AMD EPYC, Intel Xeon).", "HSE06 single point with a core hole, in VASP, from a semilocal warm-up, 6 runs (223 to 224 atoms): 675 to 925 s each on 16 vCPUs (AMD EPYC, Intel Xeon).", "PBEsol single points without a core hole and with each, in VASP, from a semilocal warm-up, 4 runs (223 to 224 atoms): 211 to 557 s each on 16 vCPUs (AMD EPYC).", "PBEsol single point without a core hole, in VASP, from a semilocal warm-up (224 atoms): 63 s on 16 vCPUs (AMD EPYC)."]}